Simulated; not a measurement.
{"formula": "LaPdSbO6", "space_group": "P312", "property": "point defect", "of": {"defect": "Si on Sb's site"}, "method": {"name": "HSE06 supercell at one k-point, with the atoms held where r²SCAN left them after a search in PBEsol, and corrected for its size", "program": "VASP 6.6.1, with our DFT code for the band gap and the permittivities, and pydefect 0.10.1 for the correction"}, "notes": ["Charges from +3 to −1 were calculated, in a supercell of 72 atoms whose images lie 10.5 Å apart. There, at one mean-value k-point, away from Γ, VASP relaxed 15 defect structures with PBEsol, and then, with r²SCAN, the best at each charge that the defect held. A relaxation stops, often at its first step in the second functional, once it is predicted to gain under 4 meV more in the first or 8 meV in the second, and that gain is counted. One that runs out of steps may have up to 50 meV left. The size correction (after Kumagai and Oba) uses a static permittivity of 12.9 to 15.3 by axis.", "Only the nearest neighbours are listed, so longer bonds may be left out.", "In such a compound of Pd, HSE06's gap may be too wide as well as too narrow, and the levels' depths err with it.", "The remaining notes are on the crystal's structure and ground state.", "In our tests on compounds of Rh, Ir, Pd, Pt or Au with oxygen or a halogen, the gap in r²SCAN was typically 30 to 50% narrower than HSE06's, which may itself be too wide."], "caution": "Some of these results are doubtful; see the notes after them.", "structure": {"cell": {"a": 5.232, "c": 5.237}, "sites": [["La", "1a", 0, 0, 0], ["Pd", "1d", "1/3", "2/3", 0.5], ["Sb", "1f", "2/3", "1/3", 0.5], ["O", "6l", 0.3673, 0.0014, 0.7107]], "relaxed_in": "r²SCAN", "starting_structure": "a calculated one, made by putting other elements into a structure from the Materials Project or the Crystallography Open Database and relaxing it with the learned potential PET-OMat"}, "values": {"host_band_gap_eV": 3.55, "stable_charges": null, "transition_levels": [{"charges": "+2/0", "above_valence_band_eV": null, "below_conduction_band_eV": null}, {"charges": "0/-1", "above_valence_band_eV": 1.05, "below_conduction_band_eV": 2.5}]}, "ground_state": {"method": "r²SCAN", "program": "our DFT code", "energy_above_hull_meV_per_atom": 0, "magnetic_order": "none"}, "notes_on_the_results": {"notes": ["VASP then ran HSE06 on five of the defect's structures and on the perfect cell, with the atoms held. Those are the states that were stable in r²SCAN or might become so, and the hybrid hasn't tested any other charge. The valence-band top is the perfect cell's highest level, moved by r²SCAN's step from its k-point to the true top, and the gap of 3.6 eV is HSE06's by our DFT code. These values leave out spin–orbit coupling, which narrows the ground state's gap by 0.05 eV.", "The study in r²SCAN has these doubts. At a charge of +2, but for the move of the valence-band top to HSE06's, holes are bound hardly more deeply than in the perfect crystal, if at all, and may lie on the host. So that charge isn't counted. Whether a charge more positive than 0 is stable isn't known, since that turns on an energy that this method can't give. The hybrid ran only on its structures, so a level beside a charge of +2 isn't settled here either.", "At a charge of +1 it was run only without spin, between two states that have spin. So a lower state there may have been missed, and the level that skips it isn't settled.", "As the Fermi level rises through the gap, the defect's charge seems to go from +2 to 0, then −1. (+2/0) isn't settled, and came out 0.38 eV above the valence-band top and 3.17 eV below the conduction-band bottom. It takes more than one electron at once (negative U), and there the charge +1 lies 0.64 eV higher. (0/−1) lies 1.05 eV above the valence-band top and 2.50 eV below the conduction-band bottom.", "Counting from the valence-band top, the study from r²SCAN's energies, in the same gap, has (+2/0) at 0.86 eV; (0/−1) at 1.24 eV. Not all of that study's levels are settled.", "At a charge of −1, it has 6 O at 1.80 Å, where Sb had 6 O at 1.99 Å. At a charge of 0, with one unpaired electron and 83% of the atoms' spin on two O, it has 6 O at 1.77 to 1.83 Å, where Sb had 6 O at 1.99 Å. At a charge of +2, with one unpaired electron and 89% of the atoms' spin on six O, it has 6 O at 1.79 Å, where Sb had 6 O at 1.99 Å.", "At a charge of +2, HSE06 leaves a force of 1.2 eV/Å, net of any in the perfect cell, on an atom, so that state might gain up to some tenths of an eV by relaxing."], "on_the_method": {"known_error": "Only two deep acceptors' levels were checked, which were 0.06 and 0.13 eV deeper than measured."}}, "run_times": {"this_property": ["Our DFT code, r²SCAN single point (9 atoms, 81 k-points): 6 s on 4 vCPUs (AMD EPYC).", "Our DFT code, HSE06 single point with band energies (9 atoms, 81 k-points, bands at 7 k-points): 1.8 min on 16 vCPUs (AMD EPYC).", "Our DFT code, r²SCAN single point with band energies (9 atoms, 6×6×6 k-mesh, bands at 4 k-points): 10 s on 4 vCPUs (AMD EPYC).", "Our DFT code, r²SCAN DFPT Γ-point phonons, permittivity and Born charges with their ground state (9 atoms, 5×5×5 k-mesh, further k-points of its own for the field's response): 99 s on 4 vCPUs (Intel Xeon Platinum 8259CL).", "pydefect, finite-size charge corrections, 25 runs: 2 to 3 s each on 4 vCPUs, summing to 53 s.", "Its runs, timed or not, include those on the perfect crystal, and the semilocal search for the defect's structures."]}}